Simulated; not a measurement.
{"series": "X–H + HF → X–F + H₂ (X is the site's own atom), at the dangling bond that H127 leaves in a stack of SiO₂ on Si(110), and in stacks of the same bonding, by the channel's share of Ge", "what_changes": "the channel's share of Ge", "about": "These values are gathered from the members' own records, and the series may have further members that aren't given here. A pair of members is compared in the methods that have both. The methods disagree on it if two put it in opposite orders, each by more than any stated margin, and it's otherwise too close to tell if one is within that margin. Signs are counted likewise. A percentage is null where the mean size is within the margin. Agreement between methods doesn't show that they're right.", "quantities": [{"quantity": "the barrier from the start, in eV", "methods_and_checks": ["Plane-wave PAW DFT, with waves that fade out about a cutoff of 510 eV and end at 561, the one k-point (¼, ¼, ¼) and 0.01 eV of Gaussian smearing. A learned potential proposed each route, and r²SCAN and HSE06 each relaxed its ends and its elastic band, unless a member's note says otherwise. The other hybrids are single points on HSE06's path, and the other functionals on r²SCAN's. Each member has its own lowest route, so the partner atoms can differ, as well as what the series changes. A route has a start and an end. Each is this route's own local minimum, with the reactants or the products side by side, and their lowest form can lie well under it. A site alone was relaxed once from the clean stack's structure, with no search for lower forms. Against 10 measured activation energies of H₂'s reaction with dangling bonds and of the H's loss, with zero-point terms, HSE06 was 0.35 eV off on average (16% of their size). That missed our marks, but beat predicting no change between like cases. The others' mean misses were: HISS 0.36 eV (17%), r²SCAN 0.39 eV (18%). At the Si and Ge of a channel, its barriers counted from H₂ in the gas were on average 0.33 eV too low (21%), and its energies to free an H atom 0.48 eV too high (18%). Some of the measured barriers count from H₂ dissolved in the oxide, which could move that first error by 0.1 eV (6%) either way. Those are all in Si, SiGe, SiC or SiO₂, and no other material's, passivant's or step's energy was checked."], "members": [{"member": "0%: a dangling bond on Si, backed by three O, with Si", "note": "In r²SCAN another route's start, with the reactants placed otherwise, lies 0.34 eV under this one's, so the barrier from there is that much higher.", "HSE06": 1.32, "HISS": 1.45, "r²SCAN": 1.24, "r²SCAN+rVV10": 1.24, "RPBE": 1.19}, {"member": "25%: a dangling bond on Si, backed by three O, with Si₀.₇₅Ge₀.₂₅", "note": "In r²SCAN another route's end, with the products placed otherwise, lies 0.13 eV under this one's, so the barrier from there is that much higher.", "HSE06": 1.71, "HISS": 1.82, "r²SCAN": 1.57, "r²SCAN+rVV10": 1.55, "RPBE": 1.6}], "agreement": {"margin": 0.05, "all methods": {"on_each_member's_sign": {"agree": 2, "disagree": 0}, "on_each_pair's_order": {"agree": 1, "disagree": 0}}, "HISS against HSE06": {"on_each_member's_sign": {"agree": 2, "disagree": 0}, "on_each_pair's_order": {"agree": 1, "disagree": 0}, "mean_difference": 0.12, "mean_absolute_difference_as_percent_of_the_mean_size": 7.9, "mean_absolute_difference_in_changes_between_members_as_percent_of_their_mean_size": 5.1}, "r²SCAN against HSE06": {"on_each_member's_sign": {"agree": 2, "disagree": 0}, "on_each_pair's_order": {"agree": 1, "disagree": 0}, "mean_difference": -0.11, "mean_absolute_difference_as_percent_of_the_mean_size": 7.3, "mean_absolute_difference_in_changes_between_members_as_percent_of_their_mean_size": 15.4}, "r²SCAN+rVV10 against HSE06": {"on_each_member's_sign": {"agree": 2, "disagree": 0}, "on_each_pair's_order": {"agree": 1, "disagree": 0}, "mean_difference": -0.12, "mean_absolute_difference_as_percent_of_the_mean_size": 7.9, "mean_absolute_difference_in_changes_between_members_as_percent_of_their_mean_size": 20.5}, "RPBE against HSE06": {"on_each_member's_sign": {"agree": 2, "disagree": 0}, "on_each_pair's_order": {"agree": 1, "disagree": 0}, "mean_difference": -0.12, "mean_absolute_difference_as_percent_of_the_mean_size": 7.9, "mean_absolute_difference_in_changes_between_members_as_percent_of_their_mean_size": 5.1}}}, {"quantity": "the reverse barrier, in eV", "methods_and_checks": ["Plane-wave PAW DFT, with waves that fade out about a cutoff of 510 eV and end at 561, the one k-point (¼, ¼, ¼) and 0.01 eV of Gaussian smearing. A learned potential proposed each route, and r²SCAN and HSE06 each relaxed its ends and its elastic band, unless a member's note says otherwise. The other hybrids are single points on HSE06's path, and the other functionals on r²SCAN's. Each member has its own lowest route, so the partner atoms can differ, as well as what the series changes. A route has a start and an end. Each is this route's own local minimum, with the reactants or the products side by side, and their lowest form can lie well under it. A site alone was relaxed once from the clean stack's structure, with no search for lower forms. Against 10 measured activation energies of H₂'s reaction with dangling bonds and of the H's loss, with zero-point terms, HSE06 was 0.35 eV off on average (16% of their size). That missed our marks, but beat predicting no change between like cases. The others' mean misses were: HISS 0.36 eV (17%), r²SCAN 0.39 eV (18%). At the Si and Ge of a channel, its barriers counted from H₂ in the gas were on average 0.33 eV too low (21%), and its energies to free an H atom 0.48 eV too high (18%). Some of the measured barriers count from H₂ dissolved in the oxide, which could move that first error by 0.1 eV (6%) either way. Those are all in Si, SiGe, SiC or SiO₂, and no other material's, passivant's or step's energy was checked."], "members": [{"member": "0%: a dangling bond on Si, backed by three O, with Si", "note": "In r²SCAN another route's start, with the reactants placed otherwise, lies 0.34 eV under this one's, so the barrier from there is that much higher.", "HSE06": 2.6, "HISS": 2.78, "r²SCAN": 2.59, "r²SCAN+rVV10": 2.57, "RPBE": 2.49}, {"member": "25%: a dangling bond on Si, backed by three O, with Si₀.₇₅Ge₀.₂₅", "note": "In r²SCAN another route's end, with the products placed otherwise, lies 0.13 eV under this one's, so the barrier from there is that much higher.", "HSE06": 2.45, "HISS": 2.64, "r²SCAN": 2.45, "r²SCAN+rVV10": 2.43, "RPBE": 2.28}], "agreement": {"margin": 0.05, "all methods": {"on_each_member's_sign": {"agree": 2, "disagree": 0}, "on_each_pair's_order": {"agree": 1, "disagree": 0}}, "HISS against HSE06": {"on_each_member's_sign": {"agree": 2, "disagree": 0}, "on_each_pair's_order": {"agree": 1, "disagree": 0}, "mean_difference": 0.185, "mean_absolute_difference_as_percent_of_the_mean_size": 7.3, "mean_absolute_difference_in_changes_between_members_as_percent_of_their_mean_size": 6.7}, "r²SCAN against HSE06": {"on_each_member's_sign": {"agree": 2, "disagree": 0}, "on_each_pair's_order": {"agree": 1, "disagree": 0}, "mean_difference": -0.005, "mean_absolute_difference_as_percent_of_the_mean_size": 0.2, "mean_absolute_difference_in_changes_between_members_as_percent_of_their_mean_size": 6.7}, "r²SCAN+rVV10 against HSE06": {"on_each_member's_sign": {"agree": 2, "disagree": 0}, "on_each_pair's_order": {"agree": 1, "disagree": 0}, "mean_difference": -0.025, "mean_absolute_difference_as_percent_of_the_mean_size": 1.0, "mean_absolute_difference_in_changes_between_members_as_percent_of_their_mean_size": 6.7}, "RPBE against HSE06": {"on_each_member's_sign": {"agree": 2, "disagree": 0}, "on_each_pair's_order": {"agree": 1, "disagree": 0}, "mean_difference": -0.14, "mean_absolute_difference_as_percent_of_the_mean_size": 5.5, "mean_absolute_difference_in_changes_between_members_as_percent_of_their_mean_size": 40.0}}}, {"quantity": "the reaction energy, in eV", "methods_and_checks": ["Plane-wave PAW DFT, with waves that fade out about a cutoff of 510 eV and end at 561, the one k-point (¼, ¼, ¼) and 0.01 eV of Gaussian smearing. A learned potential proposed each route, and r²SCAN and HSE06 each relaxed its ends and its elastic band, unless a member's note says otherwise. The other hybrids are single points on HSE06's path, and the other functionals on r²SCAN's. Each member has its own lowest route, so the partner atoms can differ, as well as what the series changes. A route has a start and an end. Each is this route's own local minimum, with the reactants or the products side by side, and their lowest form can lie well under it. A site alone was relaxed once from the clean stack's structure, with no search for lower forms. Against 10 measured activation energies of H₂'s reaction with dangling bonds and of the H's loss, with zero-point terms, HSE06 was 0.35 eV off on average (16% of their size). That missed our marks, but beat predicting no change between like cases. The others' mean misses were: HISS 0.36 eV (17%), r²SCAN 0.39 eV (18%). At the Si and Ge of a channel, its barriers counted from H₂ in the gas were on average 0.33 eV too low (21%), and its energies to free an H atom 0.48 eV too high (18%). Some of the measured barriers count from H₂ dissolved in the oxide, which could move that first error by 0.1 eV (6%) either way. Those are all in Si, SiGe, SiC or SiO₂, and no other material's, passivant's or step's energy was checked."], "members": [{"member": "0%: a dangling bond on Si, backed by three O, with Si", "note": "In r²SCAN another route's start, with the reactants placed otherwise, lies 0.34 eV under this one's, so the barrier from there is that much higher.", "HSE06": -1.28, "HISS": -1.34, "r²SCAN": -1.34, "r²SCAN+rVV10": -1.33, "RPBE": -1.3}, {"member": "25%: a dangling bond on Si, backed by three O, with Si₀.₇₅Ge₀.₂₅", "note": "In r²SCAN another route's end, with the products placed otherwise, lies 0.13 eV under this one's, so the barrier from there is that much higher.", "HSE06": -0.74, "HISS": -0.82, "r²SCAN": -0.88, "r²SCAN+rVV10": -0.88, "RPBE": -0.68}], "agreement": {"margin": 0.05, "all methods": {"on_each_member's_sign": {"agree": 2, "disagree": 0}, "on_each_pair's_order": {"agree": 1, "disagree": 0}}, "HISS against HSE06": {"on_each_member's_sign": {"agree": 2, "disagree": 0}, "on_each_pair's_order": {"agree": 1, "disagree": 0}, "mean_difference": -0.07, "mean_absolute_difference_as_percent_of_the_mean_size": 6.9, "mean_absolute_difference_in_changes_between_members_as_percent_of_their_mean_size": 3.7}, "r²SCAN against HSE06": {"on_each_member's_sign": {"agree": 2, "disagree": 0}, "on_each_pair's_order": {"agree": 1, "disagree": 0}, "mean_difference": -0.1, "mean_absolute_difference_as_percent_of_the_mean_size": 9.9, "mean_absolute_difference_in_changes_between_members_as_percent_of_their_mean_size": 14.8}, "r²SCAN+rVV10 against HSE06": {"on_each_member's_sign": {"agree": 2, "disagree": 0}, "on_each_pair's_order": {"agree": 1, "disagree": 0}, "mean_difference": -0.095, "mean_absolute_difference_as_percent_of_the_mean_size": 9.4, "mean_absolute_difference_in_changes_between_members_as_percent_of_their_mean_size": 16.7}, "RPBE against HSE06": {"on_each_member's_sign": {"agree": 2, "disagree": 0}, "on_each_pair's_order": {"agree": 1, "disagree": 0}, "mean_difference": 0.02, "mean_absolute_difference_as_percent_of_the_mean_size": 4.0, "mean_absolute_difference_in_changes_between_members_as_percent_of_their_mean_size": 14.8}}}, {"quantity": "the top's height over the separated reactants, with the site neutral, any molecule in the gas and any carrier at the band edge of the material that each member names, in eV", "methods_and_checks": ["Plane-wave PAW DFT, with waves that fade out about a cutoff of 510 eV and end at 561, the one k-point (¼, ¼, ¼) and 0.01 eV of Gaussian smearing. A learned potential proposed each route, and r²SCAN and HSE06 each relaxed its ends and its elastic band, unless a member's note says otherwise. The other hybrids are single points on HSE06's path, and the other functionals on r²SCAN's. Each member has its own lowest route, so the partner atoms can differ, as well as what the series changes. A route has a start and an end. Each is this route's own local minimum, with the reactants or the products side by side, and their lowest form can lie well under it. A site alone was relaxed once from the clean stack's structure, with no search for lower forms. Against 10 measured activation energies of H₂'s reaction with dangling bonds and of the H's loss, with zero-point terms, HSE06 was 0.35 eV off on average (16% of their size). That missed our marks, but beat predicting no change between like cases. The others' mean misses were: HISS 0.36 eV (17%), r²SCAN 0.39 eV (18%). At the Si and Ge of a channel, its barriers counted from H₂ in the gas were on average 0.33 eV too low (21%), and its energies to free an H atom 0.48 eV too high (18%). Some of the measured barriers count from H₂ dissolved in the oxide, which could move that first error by 0.1 eV (6%) either way. Those are all in Si, SiGe, SiC or SiO₂, and no other material's, passivant's or step's energy was checked."], "members": [{"member": "0%: a dangling bond on Si, backed by three O, with Si", "note": "In r²SCAN another route's start, with the reactants placed otherwise, lies 0.34 eV under this one's, so the barrier from there is that much higher.", "HSE06": 1.52, "HISS": 1.59, "r²SCAN": 1.25, "r²SCAN+rVV10": 1.09, "RPBE": 1.77}, {"member": "25%: a dangling bond on Si, backed by three O, with Si₀.₇₅Ge₀.₂₅", "note": "In r²SCAN another route's end, with the products placed otherwise, lies 0.13 eV under this one's, so the barrier from there is that much higher.", "HSE06": 1.53, "HISS": 1.59, "r²SCAN": 1.24, "r²SCAN+rVV10": 1.08, "RPBE": 1.78}], "agreement": {"margin": 0.05, "all methods": {"on_each_member's_sign": {"agree": 2, "disagree": 0}, "on_each_pair's_order": {"agree": 0, "disagree": 0, "too_close_to_tell": 1}}, "HISS against HSE06": {"on_each_member's_sign": {"agree": 2, "disagree": 0}, "on_each_pair's_order": {"agree": 0, "disagree": 0, "too_close_to_tell": 1}, "mean_difference": 0.065, "mean_absolute_difference_as_percent_of_the_mean_size": 4.3, "mean_absolute_difference_in_changes_between_members_as_percent_of_their_mean_size": null}, "r²SCAN against HSE06": {"on_each_member's_sign": {"agree": 2, "disagree": 0}, "on_each_pair's_order": {"agree": 0, "disagree": 0, "too_close_to_tell": 1}, "mean_difference": -0.28, "mean_absolute_difference_as_percent_of_the_mean_size": 18.4, "mean_absolute_difference_in_changes_between_members_as_percent_of_their_mean_size": null}, "r²SCAN+rVV10 against HSE06": {"on_each_member's_sign": {"agree": 2, "disagree": 0}, "on_each_pair's_order": {"agree": 0, "disagree": 0, "too_close_to_tell": 1}, "mean_difference": -0.44, "mean_absolute_difference_as_percent_of_the_mean_size": 28.9, "mean_absolute_difference_in_changes_between_members_as_percent_of_their_mean_size": null}, "RPBE against HSE06": {"on_each_member's_sign": {"agree": 2, "disagree": 0}, "on_each_pair's_order": {"agree": 0, "disagree": 0, "too_close_to_tell": 1}, "mean_difference": 0.25, "mean_absolute_difference_as_percent_of_the_mean_size": 16.4, "mean_absolute_difference_in_changes_between_members_as_percent_of_their_mean_size": null}}}, {"quantity": "the reaction energy between the separated reactants and products, in eV", "methods_and_checks": ["Plane-wave PAW DFT, with waves that fade out about a cutoff of 510 eV and end at 561, the one k-point (¼, ¼, ¼) and 0.01 eV of Gaussian smearing. A learned potential proposed each route, and r²SCAN and HSE06 each relaxed its ends and its elastic band, unless a member's note says otherwise. The other hybrids are single points on HSE06's path, and the other functionals on r²SCAN's. Each member has its own lowest route, so the partner atoms can differ, as well as what the series changes. A route has a start and an end. Each is this route's own local minimum, with the reactants or the products side by side, and their lowest form can lie well under it. A site alone was relaxed once from the clean stack's structure, with no search for lower forms. Against 10 measured activation energies of H₂'s reaction with dangling bonds and of the H's loss, with zero-point terms, HSE06 was 0.35 eV off on average (16% of their size). That missed our marks, but beat predicting no change between like cases. The others' mean misses were: HISS 0.36 eV (17%), r²SCAN 0.39 eV (18%). At the Si and Ge of a channel, its barriers counted from H₂ in the gas were on average 0.33 eV too low (21%), and its energies to free an H atom 0.48 eV too high (18%). Some of the measured barriers count from H₂ dissolved in the oxide, which could move that first error by 0.1 eV (6%) either way. Those are all in Si, SiGe, SiC or SiO₂, and no other material's, passivant's or step's energy was checked."], "members": [{"member": "0%: a dangling bond on Si, backed by three O, with Si", "note": "In r²SCAN another route's start, with the reactants placed otherwise, lies 0.34 eV under this one's, so the barrier from there is that much higher.", "HSE06": -1.25, "HISS": -1.32, "r²SCAN": -1.45, "r²SCAN+rVV10": -1.49, "RPBE": -1.11}, {"member": "25%: a dangling bond on Si, backed by three O, with Si₀.₇₅Ge₀.₂₅", "note": "In r²SCAN another route's end, with the products placed otherwise, lies 0.13 eV under this one's, so the barrier from there is that much higher.", "HSE06": -1.24, "HISS": -1.32, "r²SCAN": -1.45, "r²SCAN+rVV10": -1.5, "RPBE": -1.11}], "agreement": {"margin": 0.05, "all methods": {"on_each_member's_sign": {"agree": 2, "disagree": 0}, "on_each_pair's_order": {"agree": 0, "disagree": 0, "too_close_to_tell": 1}}, "HISS against HSE06": {"on_each_member's_sign": {"agree": 2, "disagree": 0}, "on_each_pair's_order": {"agree": 0, "disagree": 0, "too_close_to_tell": 1}, "mean_difference": -0.075, "mean_absolute_difference_as_percent_of_the_mean_size": 6.0, "mean_absolute_difference_in_changes_between_members_as_percent_of_their_mean_size": null}, "r²SCAN against HSE06": {"on_each_member's_sign": {"agree": 2, "disagree": 0}, "on_each_pair's_order": {"agree": 0, "disagree": 0, "too_close_to_tell": 1}, "mean_difference": -0.205, "mean_absolute_difference_as_percent_of_the_mean_size": 16.5, "mean_absolute_difference_in_changes_between_members_as_percent_of_their_mean_size": null}, "r²SCAN+rVV10 against HSE06": {"on_each_member's_sign": {"agree": 2, "disagree": 0}, "on_each_pair's_order": {"agree": 0, "disagree": 0, "too_close_to_tell": 1}, "mean_difference": -0.25, "mean_absolute_difference_as_percent_of_the_mean_size": 20.1, "mean_absolute_difference_in_changes_between_members_as_percent_of_their_mean_size": null}, "RPBE against HSE06": {"on_each_member's_sign": {"agree": 2, "disagree": 0}, "on_each_pair's_order": {"agree": 0, "disagree": 0, "too_close_to_tell": 1}, "mean_difference": 0.135, "mean_absolute_difference_as_percent_of_the_mean_size": 10.8, "mean_absolute_difference_in_changes_between_members_as_percent_of_their_mean_size": null}}}]}